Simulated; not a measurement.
{"formula": "ScRuAs", "space_group": "P-62m", "property": "orbital make-up of the electronic states", "method": {"name": "r²SCAN, with Löwdin's projections of the states", "program": "our DFT code", "known_error": "In our tests on 61 crystals, our DFT code and VASP agreed within 0.05 eV on a centre and 1 point on a share nine times in ten, but another choice of orbitals often changes a share by 10 to 60% of itself, and typically moves a centre by 0.1 eV, or by 0.3 for an early metal's d and 0.7 for a metal's p."}, "notes": ["Our DFT code projects the states on free atoms' orbitals, made orthogonal by Löwdin's method, and our own script averages over energy, so counts and shares are approximate.", "A shell's centre is the mean energy of the middle 80% of its filled states, over all its element's atoms, and its marks are the means around their 10% and 90% points. Its count includes its share of the bonds, so a formally empty shell has one too.", "Energies are from the Fermi level, and states are counted down to −12 eV, or −17 for Sc 3d, As 4s and As 4p. A shell may have gaps between its marks, so its centre is a mean and needn't be a level. Weight in a distant band can pull a mark far out, and the centre too.", "Densities of states are of both spins, and are converged to about 5%, except beside narrow peaks and in dips. Those at the Fermi level are averaged over about 0.1 eV, so beside a steep edge they take in its tail.", "The rest of the states lies in shells that aren't named, such as most elements' outer s, or in no orbital, as between the atoms. Most metals' empty p shells aren't projected on, so their neighbours' counts and shares take in part of that weight.", "The d shell of Sc is wide enough to take in part of the neighbours' states, so its weight in the filled states and at the Fermi level can be too high."], "values": {"filled_shells": {"Sc 3d": {"electrons_per_atom": 1.9, "centre_eV": -2.78, "lower_mark_eV": -7.4, "upper_mark_eV": -0.8}, "Ru 4d": {"electrons_per_atom": 7.4, "centre_eV": -2.54, "lower_mark_eV": -5.2, "upper_mark_eV": -0.9}, "As 4s": {"electrons_per_atom": 1.5, "centre_eV": -12.36, "lower_mark_eV": -13.1, "upper_mark_eV": -9.9}, "As 4p": {"electrons_per_atom": 3.7, "centre_eV": -4.58, "lower_mark_eV": -6.2, "upper_mark_eV": -1.9}}, "states_at_the_fermi_level_per_eV_per_atom": 0.31, "mean_states_per_eV_per_atom_in_ranges_from_the_fermi_level": {"−1.5 to 0 eV": 0.6, "−0.3 to 0 eV": 0.27, "0 to 0.3 eV": 0.38, "0 to 1.5 eV": 0.57}, "shares_at_the_fermi_level_percent": {"Ru 4d": 44, "Sc 3d": 38, "As 4p": 9, "As 4s": 1, "the rest": 7}, "states_at_the_fermi_level_per_eV_per_atom_of_its_element": {"Sc 3d": 0.36, "Ru 4d": 0.42, "As 4s": 0.012, "As 4p": 0.083}}, "structure": {"cell": {"a": 6.694, "c": 3.745}, "sites": [["Sc", "3f", 0.4091, 0, 0], ["Ru", "3g", 0.7565, 0, 0.5], ["As", "1a", 0, 0, 0], ["As", "2d", "1/3", "2/3", 0.5]], "relaxed_in": "r²SCAN", "starting_structure": "a calculated one, made by putting other elements into a structure from the Materials Project or the Crystallography Open Database and relaxing it with the learned potential PET-OMat"}, "ground_state": {"method": "r²SCAN", "program": "our DFT code", "energy_above_hull_meV_per_atom": 0, "magnetic_order": "none"}, "notes_on_the_results": {"notes": ["Within 1.5 eV of the Fermi level the density of states, per eV and atom and averaged over about 0.1 eV, is highest (1.38) at the lower end of that range. Within 1.5 eV of the Fermi level it is lowest (0.26) at −0.20 eV."]}, "run_times": {"this_property": ["Our DFT code, r²SCAN single point with density of states (9 atoms, 360 k-points, 2,592-point k-mesh for the density of states): 34 s on 16 vCPUs (AMD EPYC)."]}}